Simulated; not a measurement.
{"formula": "CuPdSbS3", "space_group": "P2_12_12_1", "property": "point defect", "of": {"defect": "Cu vacancy"}, "method": {"name": "DD-RSH-CAM supercell at one k-point, with the atoms held where r²SCAN left them after a search in PBEsol, and corrected for its size", "program": "VASP 6.6.1, with our DFT code for the band gap and the permittivities, and pydefect 0.10.1 for the correction"}, "notes": ["Charges from +1 to −1 were calculated, in a supercell of 96 atoms whose images lie 12.6 Å apart. There, at one mean-value k-point, away from Γ, VASP relaxed six defect structures with PBEsol, and then, with r²SCAN, the best at each charge that the defect held. A relaxation stops, often at its first step in the second functional, once it is predicted to gain under 4 meV more in the first or 8 meV in the second, and that gain is counted. One that runs out of steps may have up to 50 meV left. The size correction (after Kumagai and Oba) uses a static permittivity of 20 to 29 by axis.", "This method can miss carriers that trap themselves on low-spin Co in its oxides, so it may miss one on Pd here, and a shallow level may in truth be deep.", "A shallow level's depth isn't the hybrid's own, since the model takes its mass and permittivity from the study in r²SCAN.", "The remaining notes are on the crystal's structure and ground state.", "r²SCAN puts Cu's and Ag's filled d levels too high, so such a compound's gap is typically 0.6 to 1.1 eV too narrow, and can close."], "caution": "Some of these results are doubtful; see the notes after them.", "structure": {"cell": {"a": 5.013, "b": 7.557, "c": 12.714}, "sites": [["Cu", "4a", 0.0266, 0.1184, 0.4361], ["Pd", "4a", 0.0059, 0.6303, 0.7508], ["Sb", "4a", 0.0417, 0.1241, 0.1278], ["S", "4a", 0.2203, 0.1284, 0.9134], ["S", "4a", 0.2284, 0.6295, 0.9161], ["S", "4a", 0.2491, 0.379, 0.7054]], "relaxed_in": "r²SCAN", "starting_structure": "a calculated one from the Open Quantum Materials Database"}, "values": {"host_band_gap_eV": 1.42, "stable_charges": [0, -1], "transition_levels": [{"charges": "0/-1", "above_valence_band_eV": 0.03, "below_conduction_band_eV": 1.4, "kind": "shallow acceptor"}]}, "ground_state": {"method": "r²SCAN", "program": "our DFT code", "energy_above_hull_meV_per_atom": 0, "magnetic_order": "none"}, "notes_on_the_results": {"notes": ["VASP then ran DD-RSH-CAM on two of the defect's structures and on the perfect cell, with the atoms held. Those are the states that were stable in r²SCAN or might become so, and the hybrid hasn't tested any other charge. The valence-band top is the perfect cell's highest level, moved by r²SCAN's step from its k-point to the true top, and the gap of 1.4 eV is DD-RSH-CAM's by our DFT code. These values leave out spin–orbit coupling, which narrows the ground state's gap by 0.03 eV. DD-RSH-CAM's share of exact exchange falls from 100% at short range to 6% at long range, which is the inverse of the crystal's electronic permittivity, and is half way between at 0.4 Å. Where a band edge is made of d levels whose shell isn't full, DD-RSH-CAM's gap can be far too wide: by 1 to 3 eV in the monoxides from MnO to NiO (Liu et al., 2020, J. Phys.: Condens. Matter 32, 015502). In our tests it is 0.7 eV too wide in TiO₂, whose shell is empty, and in LiCoO₂, whose cobalt has no moment, it is 6.5 eV where HSE06 gives 4.2. In our tests DD-RSH-CAM gives Cu₂O its measured gap, but makes those of CuCl, CuBr and CuI 0.5 to 0.8 eV too wide.", "As the Fermi level rises through the gap, the defect's charge goes from 0 to −1. (0/−1) is shallow: no deeper state of its hole was found, and a hydrogen-like model with a calculated band mass of 1 free-electron masses binds it by roughly 0.026 eV. No positive state was found to be stable in the gap.", "Counting from the valence-band top, the study from r²SCAN's energies, in HSE06's gap of 1.3 eV, has (0/−1) shallow, about 0.026 eV from the valence-band top by a hydrogen-like model.", "At a charge of −1, its 4 nearest S (at first 2.28 Å away) move by under 0.05 Å on average.", "In DD-RSH-CAM some of the charge is in a band at a charge of 0, so that state is left out.", "These further numbers aren't settled. A state at a charge of 0 isn't counted, since some of the charge is in a band. If it is counted, then by DD-RSH-CAM's own states, at 0 and −1, (0/−1) lies 0.11 eV above the valence-band top. The energy of so spread a hole depends on the cell. At its one k-point, the perfect crystal's highest filled level lies 0.14 eV below the valence-band top, and the hole gains up to 0.09 eV by exchange with itself."], "on_the_method": {"known_error": "This sort of defect wasn't checked systematically, but donors' levels deeper than 0.1 eV were 0.4 eV from measured ones on average, and anion vacancies' 0.2 eV."}}, "run_times": {"this_property": ["Our DFT code, r²SCAN DFPT permittivity and Born charges with their ground state (24 atoms, 96 k-points, further k-points of its own for the field's response): 10 s on one H100 GPU.", "Our DFT code, RPA@r²SCAN dielectric matrix at one q-point with its ground state (24 atoms, 2 k-points, 2,009 empty bands, 150 eV screening cutoff): 3.5 min on 16 vCPUs (Intel Xeon).", "Our DFT code, DD-RSH-CAM single point (24 atoms, 54 k-points): 5.0 min on 32 vCPUs (Intel Xeon).", "Our DFT code, DD-RSH-CAM's screened stand-in single point with band energies (24 atoms, 54 k-points, bands at 3 k-points): 5.9 min on 32 vCPUs (Intel Xeon).", "Our DFT code, r²SCAN single point (24 atoms, 24 k-points): 25 s on 4 vCPUs (Intel Xeon 6975P-C).", "Our DFT code, HSE06 single point with band energies (24 atoms, 54 k-points, bands at 3 k-points): 5.2 min on 32 vCPUs (Intel Xeon).", "Our DFT code, r²SCAN single point with band energies (24 atoms, 48 k-points, bands at 4 k-points): 47 s on 4 vCPUs (Intel Xeon).", "Our DFT code, r²SCAN DFPT Γ-point phonons, permittivity and Born charges with their ground state (24 atoms, 96 k-points, further k-points of its own for the field's response): 9.1 min on 16 vCPUs (Intel Xeon).", "pydefect, finite-size charge corrections, 6 runs: 2 to 4 s each on 4 vCPUs (AMD EPYC), summing to 15 s.", "Its runs, timed or not, include those on the perfect crystal, and the semilocal search for the defect's structures."]}}